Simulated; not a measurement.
{"formula": "NiZrF6", "space_group": "Fm-3m", "property": "band gap and magnetic moments under pressure", "method": {"name": "r²SCAN+U (U = 2.4 eV on Ni), from cells of slightly less and more volume with the shape and atoms relaxed, at 0 K", "program": "dft", "known_error": "In our tests of r²SCAN on nine mostly stiff crystals without moments, the gap's dE/d ln V was on average 1.0 eV from the measured one and its dE/dP 7 meV per GPa, though a soft crystal's error per GPa can be many times that, and those tests say nothing of a magnet's slopes."}, "notes": ["The remaining notes are on the crystal's structure and ground state.", "In our tests on five chlorides and bromides, the gap in r²SCAN with a U was up to 1.5 eV too narrow. We have tested no fluoride, whose gap may be several eV too narrow.", "r²SCAN+U can choose the wrong magnetic order, or give one to a crystal that really has none."], "caution": "Some of these results are doubtful; see the notes after them.", "structure": {"cell": {"a": 8.011}, "sites": [["Ni", "4a", 0, 0, 0], ["Zr", "4b", 0.5, 0.5, 0.5], ["F", "24e", 0.249, 0, 0]], "relaxed_in": "r²SCAN+U (U = 2.4 eV on Ni)", "starting_structure": "a calculated one from the Materials Project"}, "values": {"gap_slope_with_pressure_meV_per_GPa": 17.8, "gap_slope_with_log_volume_eV": -1.65, "least_direct_gap_slope_with_log_volume_eV": -1.65, "log_moment_slope_with_log_volume": -0.02, "hydrostatic_bulk_modulus_GPa": 92.8}, "ground_state": {"method": "r²SCAN+U", "program": "dft", "energy_above_hull_meV_per_atom": 23, "band_gap_eV": 5.54, "magnetic_order": "antiferromagnetic"}, "notes_on_the_results": {"notes": ["With 2% less and more volume (steps of 0.02 in ln V), and the shape and atoms relaxed, in the same magnetic order, the pressure changes by +1.95 and −1.77 GPa, which is a bulk modulus of 92.8 GPa.", "The r²SCAN+U gap changes by +33 meV when squeezed and by −33 meV when stretched, so dE/d ln V is −1.65 eV and dE/dP is 17.8 meV per GPa.", "The gap stays direct, so the least direct gap has nearly the same slope.", "The integral of the spin density's size, which is 0.25 μB per atom, changes by +0.03% when squeezed and by −0.03% when stretched, so d ln m/d ln V is −0.02.", "Its elastic constants didn't settle whether the structure is mechanically stable, and these results are for it with its symmetry kept."]}, "run_times": {"this_property": ["r²SCAN+U relaxation in a fixed cell, 5 runs (16 atoms, 196 k-points, spin-polarised): from 12 s to 16 s (both of those: 2 steps) on 16 vCPUs, summing to 70 s.", "r²SCAN+U single point with band energies, 3 runs (16 atoms, 196 k-points, bands at 27 k-points, spin-polarised): 8 to 13 s each on 16 vCPUs (AMD EPYC), summing to 31 s.", "Together these used 27 vCPU-minutes."]}}